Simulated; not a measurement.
{"formula": "Ba4IrPd", "space_group": "C2/c", "property": "relaxed structure and formation energy", "method": {"name": "r²SCAN+rVV10", "program": "dft", "known_error": "On layered crystals in our tests, it missed measured formation enthalpies by 0.08 eV per atom and volumes by 1.9% on average. Its competing phases and elements may have used any of our builds. Put on one zero, their energies agreed within 0.13 meV per atom in nine of ten, but about one magnetic run in fifty ended in another state."}, "notes": ["A learned potential took the relaxation's first steps, and DFT finished it. No distortion of lower symmetry was looked for, except any that an order of spins or orbitals brings, so the crystal may be unstable against one.", "In our tests the cohesive energies of 22 transition metals missed by 0.4 eV per atom on average, and a compound carries its elements' errors in proportion.", "The states at the Fermi level are averaged over about 0.1 eV.", "A label such as Ba1 counts that element's sites, in the structure's order.", "Our list of phases has no other structure of this formula, so none was compared."], "caution": "Some of these results are doubtful; see the notes after them.", "structure": {"cell": {"a": 9.12, "b": 17.78, "c": 7.728, "beta": 126.06}, "sites": [["Ba", "8f", 0.2396, 0.1834, 0.2518], ["Ba", "8f", 0.2399, 0.0507, 0.7378], ["Ir", "4e", 0, 0.0794, 0.25], ["Pd", "4e", 0, 0.5742, 0.25]], "relaxed_in": "r²SCAN+rVV10", "before_relaxation": {"source": "a calculated one from the Alexandria database", "space_group": "C2/c", "cell": {"a": 9.294, "b": 18.216, "c": 7.885, "beta": 125.92}, "sites": [["Ba", "8f", 0.2358, 0.1827, 0.2445], ["Ba", "8f", 0.2404, 0.0494, 0.7388], ["Ir", "4e", 0, 0.0763, 0.25], ["Pd", "4e", 0, 0.5753, 0.25]]}}, "values": {"formation_energy_eV_per_atom": -0.265, "energy_above_hull_meV_per_atom": 61, "cohesive_energy_eV_per_atom": 3.76, "band_gap_eV": 0.0, "states_at_fermi_level_per_eV_per_atom": 0.51, "unenhanced_sommerfeld_coefficient_mJ_per_K2_per_mol_of_atoms": 1.2, "density_g_per_cm3": 5.56, "volume_Å3_per_atom": 42.21, "magnetic_order": "antiferromagnetic", "kind_of_order_is_decided_in_this_method": true, "net_moment_μB_per_formula_unit": 0.0, "dimensions_of_bonding": 2, "is_polar": false, "nearest_neighbours_Å": {"Ba–Ir": 2.86, "Ba–Pd": 3.07}, "neighbours": {"Ba1": "1 Ir at 2.86 Å and 1 Pd at 3.07 Å (Ir–Ba–Pd 100°)", "Ba2": "2 Ir at 3.09 and 3.22 Å and 2 Pd at 3.21 and 3.23 Å", "Ir": "6 Ba (2 at 2.86, 2 at 3.09 and 2 at 3.22 Å) [octahedron, uneven bonds, angles 81 to 99°]", "Pd": "6 Ba (2 at 3.07, 2 at 3.21 and 2 at 3.23 Å) [octahedron, angles 83 to 102°]"}, "lowest_mixture_of_other_formulas": [{"formula": "Ba3Pd2", "space_group": "R-3", "share_of_atoms": 0.417, "formation_energy_eV_per_atom": -0.483, "structure_is_by_analogy": true}, {"formula": "Ba6Ir", "space_group": "Pnma", "share_of_atoms": 0.326, "formation_energy_eV_per_atom": -0.159, "structure_is_from": "Alexandria"}, {"formula": "Ba8Ir7", "space_group": "P-6m2", "share_of_atoms": 0.257, "formation_energy_eV_per_atom": -0.282, "structure_is_from": "our own calculations"}], "energy_above_that_mixture_meV_per_atom": 61}, "notes_on_the_results": {"notes": ["The hull is built from a list of measured and predicted phases of these elements, in the same method. Most of those were relaxed by a learned potential and then loosely by DFT, which in a few left the potential's cell as it was. Unlike the crystal, the competing phases and elements weren't searched for opposed orders of spins that no one atom holds, which could lower some of them.", "The strongest bonds, judged by their lengths, form layers, and the shortest contact between those is Ba–Ba at 4.42 Å.", "The formation energy is relative to bcc Ba, fcc Ir and fcc Pd (ferromagnetic in r²SCAN+rVV10, unlike the real metal; the moments lower that metal by about 10 meV per Pd atom).", "Each spin is spread over several atoms or lies between them. The spin density's absolute value adds up to 0.95 μB per formula unit, and the moments within atomic spheres, without their signs, to 0.07. The state that counts as parallel spins has a net moment of 0.67 μB per formula unit. DFT often gives a metal weak moments that the real one lacks, so this one's may not be real.", "In its magnetic order, a distortion strains the crystal by up to 0.3% and shifts atoms by up to 0.02 Å, which is averaged out in the structure that is given.", "Its bands and formation energy have no values with spin–orbit coupling, since the run with it ended with other moments than the run without, which may or may not be the coupling's doing. Those runs have no gap, with the coupling or without it.", "The Ba–Ba contact of 4.42 Å isn't counted as a bond, but is at most 5% longer than the bonds in Ba metal, so the crystal's bonding may well be three-dimensional after all.", "Another opposed order of its spins, which wasn't relaxed, may lie as low, and would have somewhat different moments and bands."]}, "run_times": {"relaxation_and_ground_state": ["The learned potential PET-MAD, first guess at the structure, which DFT may not use (12 atoms): 13 s on 4 vCPUs (AMD EPYC).", "r²SCAN+rVV10 single point (12 atoms, 3×3×3 k-mesh, spin-polarised): 40 s on 4 vCPUs (AMD EPYC).", "r²SCAN+rVV10 single point, 9 runs (light settings): from 7 s (12 atoms, 60 k-points) to 97 s (24 atoms, 42 k-points, spin-polarised) on 16 vCPUs (AMD EPYC), summing to 4.5 min.", "r²SCAN+rVV10 relaxation, 5 runs (12 atoms): from 24 s (189 k-points, 3 steps) to 70 s (72 k-points, spin-polarised, 7 steps) on 16 vCPUs (AMD EPYC), summing to 3.5 min.", "r²SCAN+rVV10 single point, 19 runs (spin-polarised): from 57 s (12 atoms, 36 k-points, light settings) to 4.5 min (24 atoms, 24 k-points, light settings) on 4 vCPUs (Intel Xeon), summing to 46 min.", "r²SCAN+rVV10 single point, 7 runs (spin-polarised): from 2.2 min (24 atoms, 112 k-points) to 15 min (24 atoms, 216 k-points) on 16 vCPUs (Intel Xeon), summing to 40 min.", "r²SCAN+rVV10 relaxation (24 atoms, 112 k-points, spin-polarised, 4 steps): 13 min on 16 vCPUs (Intel Xeon).", "r²SCAN+rVV10 single point with band energies (24 atoms, 112 k-points, bands at 138 k-points, spin-polarised): 7.8 min on 16 vCPUs (Intel Xeon).", "r²SCAN+rVV10 single point with density of states (24 atoms, 24 k-points, 192-point k-mesh for the density of states, spin-polarised): 3.5 min on 16 vCPUs (Intel Xeon).", "r²SCAN+rVV10+SOC single point with density of states (24 atoms, 24 k-points, 192-point k-mesh for the density of states): 63 min on 16 vCPUs (Intel Xeon).", "Together these used 39 vCPU-hours."]}}